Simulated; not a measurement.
{"formula": "Ba2MgSi2O7", "space_group": "C2/c", "property": "band gap under pressure", "method": {"name": "r²SCAN, from cells of slightly less and more volume with the shape and atoms relaxed, at 0 K", "program": "dft", "known_error": "In our tests of r²SCAN on nine mostly stiff crystals without moments, the gap's dE/d ln V was on average 1.0 eV from the measured one and its dE/dP 7 meV per GPa, though a soft crystal's error per GPa can be many times that."}, "notes": ["The remaining notes are on the crystal's structure and ground state.", "The gap in r²SCAN is typically 20 to 30% too narrow, by our tests."], "values": {"gap_slope_with_pressure_meV_per_GPa": 60.4, "gap_slope_with_log_volume_eV": -4.88, "least_direct_gap_slope_with_log_volume_eV": -5.1, "hydrostatic_bulk_modulus_GPa": 80.8}, "measured": ["Measured: bulk modulus 85 GPa (high-pressure synchrotron X-ray diffraction)."], "structure": {"cell": {"a": 8.429, "b": 10.739, "c": 8.463, "beta": 110.77}, "sites": [["Ba", "8f", 0.2264, 0.0437, 0.4742], ["Mg", "4e", 0, 0.7417, 0.25], ["Si", "8f", 0.1145, 0.2835, 0.1367], ["O", "4e", 0, 0.3343, 0.25], ["O", "8f", 0.0291, 0.3523, 0.9551], ["O", "8f", 0.1105, 0.1337, 0.132], ["O", "8f", 0.1983, 0.1567, 0.7673]], "relaxed_in": "r²SCAN", "starting_structure": "a calculated one from the Materials Project"}, "ground_state": {"method": "r²SCAN", "program": "dft", "energy_above_hull_meV_per_atom": 0, "band_gap_eV": 5.23, "magnetic_order": "none"}, "notes_on_the_results": {"notes": ["With 2% less and more volume (steps of 0.02 in ln V), and the shape and atoms relaxed, the pressure changes by +1.68 and −1.55 GPa, which is a bulk modulus of 80.8 GPa. Each 1% of volume changes a by 0.28%, b by 0.38% and c by 0.27%, and the angles too.", "The r²SCAN gap changes by +96 meV when squeezed and by −99 meV when stretched, so dE/d ln V is −4.88 eV and dE/dP is 60.4 meV per GPa.", "The least direct gap changes by +101 meV when squeezed and by −103 meV when stretched, so its dE/d ln V is −5.10 eV and its dE/dP is 63.2 meV per GPa."]}, "run_times": {"this_property": ["r²SCAN relaxation in a fixed cell, 7 runs (24 atoms, 120 k-points): from 15 s (1 step) to 37 s (5 steps) on 16 vCPUs (AMD EPYC), summing to 3.2 min.", "r²SCAN single point with band energies, 3 runs (24 atoms, 30 k-points, bands at 56 k-points): 9 to 13 s each on 16 vCPUs (AMD EPYC), summing to 34 s.", "Together these used 60 vCPU-minutes."]}}